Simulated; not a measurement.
{"formula": "RbAgCaCl4", "space_group": "P2_1/m", "property": "electric field gradients and quadrupole couplings", "method": {"name": "r²SCAN+rVV10", "program": "dft", "known_error": "In our tests on 74 crystals, 83 quadrupole couplings of various elements lay typically 10% from the measured ones, and within 25% four times in five, though small ones can be far off."}, "notes": ["The gradients are for atoms at rest. Vzz is the tensor's principal value of largest size. A coupling is the size of eQVzz/h, for the isotope's tabulated quadrupole moment Q (Stone, IAEA, INDC(NDS)-0833, 2021). A site's number counts its element's sites in the structure's order.", "The remaining notes are on the crystal's structure and ground state.", "r²SCAN+rVV10 puts Cu's and Ag's filled d levels too high, so such a compound's gap is typically 1 to 2 eV too narrow, and can close."], "caution": "Some of these results are doubtful; see the notes after them.", "structure": {"cell": {"a": 6.835, "b": 6.89, "c": 8.274, "beta": 97.53}, "sites": [["Rb", "2e", 0.1854, 0.25, 0.0551], ["Ag", "2e", 0.3687, 0.25, 0.6803], ["Ca", "2e", 0.8219, 0.25, 0.5481], ["Cl", "2e", 0.4514, 0.25, 0.3914], ["Cl", "2e", 0.694, 0.25, 0.8584], ["Cl", "4f", 0.0917, 0.5068, 0.7052]], "relaxed_in": "r²SCAN+rVV10", "starting_structure": "a calculated one from the Alexandria database"}, "values": {"sites": {"Rb": {"Vzz_1e21_V_per_m2": -3.22, "asymmetry": 0.28, "isotope": "87Rb", "quadrupole_coupling_size_MHz": 10.4, "highest_NQR_line_MHz": 5.27}, "Ag": {"Vzz_1e21_V_per_m2": 4.47, "asymmetry": 0.97}, "Ca": {"Vzz_1e21_V_per_m2": -2.57, "asymmetry": 0.6, "isotope": "43Ca", "quadrupole_coupling_size_MHz": 2.53, "highest_NQR_line_MHz": 0.523}, "Cl1": {"Vzz_1e21_V_per_m2": 4.96, "asymmetry": 0.53, "Vzz_axis": "towards a neighbouring Ag", "isotope": "35Cl", "quadrupole_coupling_size_MHz": 9.8, "highest_NQR_line_MHz": 5.13}, "Cl2": {"Vzz_1e21_V_per_m2": 6.81, "asymmetry": 0.44, "Vzz_axis": "towards a neighbouring Ag", "isotope": "35Cl", "quadrupole_coupling_size_MHz": 13.5, "highest_NQR_line_MHz": 6.94}, "Cl3": {"Vzz_1e21_V_per_m2": 3.48, "asymmetry": 0.46, "Vzz_axis": "towards a neighbouring Ag", "isotope": "35Cl", "quadrupole_coupling_size_MHz": 6.87, "highest_NQR_line_MHz": 3.56}}}, "ground_state": {"method": "r²SCAN+rVV10", "program": "dft", "energy_above_hull_meV_per_atom": 70, "magnetic_order": "none"}, "notes_on_the_results": {"notes": ["By Löwdin's projections, Cl1's p orbital along the axis of Vzz holds 1.84 electrons, and the two across it 1.89 each on average; Cl2's p orbital along the axis of Vzz holds 1.83 electrons, and the two across it 1.91 each on average; Cl3's p orbital along the axis of Vzz holds 1.85 electrons, and the two across it 1.87 each on average. These counts move charge from anions to cations, so they compare only between sites with like neighbours, and to about 0.03 electron. In our tests an imbalance of under 0.2 electron followed the gradient poorly.", "Where the asymmetry is near 1, Vzz's sign and axis say little."]}, "run_times": {"this_property": ["r²SCAN+rVV10 single point with electric field gradients (14 atoms, 120 k-points): 39 s on 16 vCPUs (Intel Xeon).", "r²SCAN+rVV10 single point (14 atoms, 120 k-points): 15 s on 16 vCPUs (Intel Xeon).", "Together these used 14 vCPU-minutes."]}}